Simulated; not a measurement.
{"step": "cyclo[CH(SiH)CHCHCHCH]* → (Cp)* + SiH*", "abbreviations": {"Cp": "cyclopentadienyl, C5H5"}, "face": "NbSi₂(10-12)", "about": "Part of a network of reactions for the thermal atomic layer deposition of NbSi2 on itself. The slab was cut from the crystal at rev-vdW-DF2's lattice (a = 4.810, c = 6.607 Å), and is 7.6 Å thick, with its lowest 52% of atoms held and Si outermost. In rev-vdW-DF2 it had the lowest surface energy, by only 1 to 3%, of 24 endings of 6 low-index faces that aren't polar, each in its smallest cell, at chemical potentials midway between those of the film's equilibria with its two neighbouring solids. In rev-vdW-DF2's tests of this slab with Cl, CO and an adatom, a finer k-mesh than the energies' moved an energy of adsorption by up to 0.006 eV (0.5%), a wider cell (where the site was the same) by 0.01 eV (1.0%), and more held layers by 0.03 eV (2.5%), where the percentages are of those energies' mean size.", "method": "Plane-wave PAW DFT in our DFT code. rev-vdW-DF2 made the structures and vibrations, from starts that learned potentials proposed, and r²SCAN+rVV10, optB88-vdW and RPBE are single points on those structures. optB88-vdW is close kin to rev-vdW-DF2, so their agreement shows little, and RPBE has no dispersion, so it binds large fragments too weakly. A star marks what is adsorbed. Each fragment is alone in its cell on a clean face, where a film that grows is crowded and rough. Energies are electronic, with no zero-point energy unless they say so. The slab is Nb27Si60, with its lowest 45 atoms held, in a cell of 1.53 nm² by 25 Å, with a dipole correction. Its k-mesh is 2×2 shifted for structures and 3×3 shifted for energies, which are extrapolated from a Gaussian smearing of 0.2 eV. Each energy had a search for lower electronic states. rev-vdW-DF2's also tested for a magnet, and the other methods have spin only where it found one. Wavenumbers are with the slab held still, so by the reduced mass the stretch of a bond to one of its atoms is too low, by up to about half where that atom is much the lighter. Reactants and products are each at their lowest found, and apart, from runs that aren't among those timed here. Atoms count as bonded within 1.22 times the sum of their covalent radii plus 0.1 Å, and hollows of different stacking aren't told apart.", "search": "The learned potential PET-MAD began 18 scans and 40 guesses with the bonds half made, and refined the lowest, which it also tried at 24 other places. Another learned potential climbed from 32 copies of the lowest tops. DFT tried 2 of the lowest paths, and a lower one may exist. Moves between sites and conformers are taken to be faster than the step. One calculator jumped between all these structures, which is the likely cause of any warning on its trajectory's energy.", "known_errors": ["Against 15 barriers of small molecules on Ru, Rh, Ir and NiAl, derived from measurements (three are those of functionals that match molecular beams, one of them RPBE), the mean absolute error was 0.41 eV (46% of the mean size) in rev-vdW-DF2, 0.50 (55%) in r²SCAN+rVV10, 0.35 (39%) in optB88-vdW and 0.16 (18%) in RPBE. On average rev-vdW-DF2 put the 7 from the gas 0.56 eV (77%) too low, the 5 splittings on the surface 0.29 eV (31%) too low and the 3 recombinations 0.28 eV (22%) too high. In rev-vdW-DF2, 29 differences between them of over 0.2 eV (0.87 on average) were 58% off, and 86% had the right sign. So rev-vdW-DF2 missed our pass mark (0.2 eV and 25%, with differences under 50% off and 85% right in sign). RPBE met it. Trends between faces are barely tested. No measured case had a halogen, a precursor or a large ligand, or was on Mo or a silicide.", "A random 162 steps were searched again on PET-MAD alone, about three times as hard and from another seed. In rev-vdW-DF2 its top was over 0.1 eV lower (about 14% of a typical barrier) in 24, and that much higher in 11. Only 10 of the lower ones were converged saddles that lead to the products, and those were at most 0.5 eV lower.", "As a test of the program alone, VASP made r²SCAN+rVV10 single points on the same structures for 1099 steps of smaller fragments without spin. Its barriers differed from our DFT code's by a mean 0.004 eV (0.6% of their mean size), and by at most 0.03."], "outcome": "The top is a saddle that was converged on DFT's forces, with a negative curvature along its mode. DFT relaxations from its two sides gave the structures before and after it. Those could stop at 0.05 eV/Å, so either may be a shelf and no true minimum.", "top_above_the_reactants_eV": {"rev-vdW-DF2": 0.5, "r²SCAN+rVV10": 0.5, "optB88-vdW": 0.43, "RPBE": 0.35, "range": "0.15 eV, 34% of their mean size (0.07 eV without RPBE)"}, "reaction_energy_eV": {"rev-vdW-DF2": -0.12, "r²SCAN+rVV10": -0.25, "optB88-vdW": -0.16, "RPBE": -0.26, "range": "0.14 eV, 71% of their mean size (0.13 eV without RPBE)", "signs": "agree"}, "rates": {"about": "By transition-state theory, at kT/h over the highest in free energy of the top and the two sides, with no tunnelling, diffusion or count of equivalent paths. Where two fragments meet, a constant is per site, and is to be multiplied by both coverages. The adsorbate's atoms vibrate harmonically on a rigid slab, with imaginary modes and those under 50 cm⁻¹ raised to that, which understates the entropy of what is loosely bound.", "°C": [200, 300, 400], "forward": {"rev-vdW-DF2_zero_point_change_to_the_top_eV": 0.0, "rev-vdW-DF2_prefactor_over_the_top_at_300_°C_per_s": "1.5e+14", "log10_rate_constant_per_s": {"rev-vdW-DF2": [8.8, 9.8, 10.5], "r²SCAN+rVV10": [8.8, 9.8, 10.5], "optB88-vdW": [9.5, 10.4, 11.0], "RPBE": [10.3, 11.1, 11.6], "range": [1.5, 1.3, 1.1], "range_without_RPBE": [0.7, 0.6, 0.5]}}, "backward": {"rev-vdW-DF2_zero_point_change_to_the_top_eV": 0.0, "rev-vdW-DF2_prefactor_over_the_top_at_300_°C_per_s": "9.2e+12", "log10_rate_constant_per_s": {"rev-vdW-DF2": [6.3, 7.5, 8.3], "r²SCAN+rVV10": [5.0, 6.4, 7.4], "optB88-vdW": [6.6, 7.8, 8.5], "RPBE": [6.4, 7.6, 8.4], "range": [1.6, 1.4, 1.1], "range_without_RPBE": [1.6, 1.4, 1.1]}}}, "in_rev-vdW-DF2": {"apart": {"cyclo[CH(SiH)CHCHCHCH]*": "Si to 2 Nb and 2 Si; H to 1 Nb; C to 1 Si (×2)", "(Cp)*": "C to 1 Nb (×2); C to 1 Si", "SiH*": "Si to 2 Nb and 2 Si"}, "along_the_path": {"before": {"eV_against_the_top_on_the_structures_mesh": -0.36, "parting_Si1–C3_Å": 1.97, "bonded": "Si to 2 Nb and 3 Si; C to 1 Si (×2)"}, "top": {"eV_against_the_top_on_the_structures_mesh": 0.0, "parting_Si1–C3_Å": 2.57, "bonded": "Si to 2 Nb and 3 Si; C to 1 Si"}, "after": {"eV_against_the_top_on_the_structures_mesh": -0.06, "parting_Si1–C3_Å": 3.17, "bonded": "Si to 2 Nb and 2 Si; C to 1 Si"}}, "at_the_top": {"bonds_to_the_slab_Å": {"Si1–Si(s)": [2.6, 2.63, 2.92], "Si1–Nb(s)": [2.63, 2.67], "C11–Si(s)": [2.01]}, "own_bonds_Å": {"Si1–H2": 1.5, "C3–C5": 1.39, "C5–C7": 1.43, "C7–C9": 1.37, "C3–C11": 1.48, "C9–C11": 1.47}, "bader_charge_e": -0.59, "bader_charges_e": {"Si1": 0.54, "C3": -0.14, "C5": -0.03, "C7": -0.03, "C9": -0.06, "C11": -0.52}, "work_function_eV": {"clean": 4.98, "with_it": 4.53}, "d_band_centre_of_the_bonded_atoms_when_clean_eV": 0.6, "largest_move_of_a_slab_atom_Å": 0.12, "wavenumbers_cm-1": "92i 59 76 94 133 204 215 254 273 543 556 622 671 739 763 802 808 868 880 909 957 978 1045 1064 1098 1208 1273 1373 1392 1494 2059 2972 3103 3112 3122 3132", "structure_Å": "Si1 0.00 0.00 0.50; H2 0.17 0.86 1.72; C3 -0.55 -1.73 2.32; H4 0.52 -1.65 2.49; C5 -1.56 -0.98 2.91; H6 -1.41 -0.04 3.45; C7 -2.82 -1.60 2.68; H8 -3.79 -1.22 3.01; C9 -2.62 -2.76 1.96; H10 -3.38 -3.47 1.64; C11 -1.19 -2.89 1.64; H12 -0.72 -3.87 1.81; Nb(s) -1.64 -0.33 -1.52; Nb(s) 1.41 -1.52 -1.19; Si(s) -0.80 2.16 -0.70; Si(s) -0.96 -2.63 -0.33; Si(s) 2.27 0.92 -0.47"}}, "run_times": ["a search for a fragment's poses with the learned potential PET-MAD (99 atoms): 1,164 s on 16 vCPUs (Intel Xeon).", "a search for a step's saddles with the learned potential PET-MAD (99 atoms): 580 s on 16 vCPUs (AMD EPYC).", "rev-vdW-DF2 search for a saddle and its ends in our DFT code, with the learned potential PET-MAD choosing the steps (99 atoms): 1,069 s on 16 vCPUs (Intel Xeon).", "rev-vdW-DF2 relaxation of a slab in our DFT code (87 atoms): 33 s on 16 vCPUs (AMD EPYC).", "rev-vdW-DF2 single point on a slab in our DFT code, with a search for lower electronic states, 3 runs (87 to 99 atoms): 16 to 461 s each on 16 vCPUs (AMD EPYC, Intel Xeon).", "r²SCAN+rVV10 single point on a slab in our DFT code, with a search for lower electronic states, 2 runs (87 to 99 atoms): 89 to 132 s each on 16 vCPUs (AMD EPYC).", "optB88-vdW single point on a slab in our DFT code, with a search for lower electronic states, 2 runs (87 to 99 atoms): 48 to 81 s each on 16 vCPUs (AMD EPYC, Intel Xeon).", "RPBE single point on a slab in our DFT code, with a search for lower electronic states, 2 runs (87 to 99 atoms): 24 to 67 s each on 16 vCPUs (AMD EPYC, Intel Xeon).", "searches for saddles and their ends with a learned potential, and not DFT (99 atoms): 30 s on one shared H100.", "rev-vdW-DF2 force constants of an adsorbate by finite differences in our DFT code, 2 runs (99 atoms): 800 to 817 s each on 16 vCPUs (AMD EPYC, Intel Xeon)."]}